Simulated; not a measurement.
{"formula": "BaCuSF", "space_group": "P4/nmm", "property": "large polarons", "method": {"name": "r²SCAN, by Fröhlich's model and Feynman's solution of it, from the band masses, the Born charges and the vibrations at Γ", "program": "dft", "known_error": "In our tests on six simple semiconductors and halides, the electrons' coupling lay within 20% of the value that follows from measurements in five (listed by Devreese, arXiv:cond-mat/0004497) and was half of it in CuCl (whose measured phonon we took from memory), and holes, edges of d or f bands and compounds of Pb, Bi or Po weren't tested."}, "notes": ["Masses are in electron masses, at the polar phonons' energy from each band edge, and α is the Fröhlich coupling. The model leaves out short-range forces, which can trap a carrier whatever its α.", "The remaining notes are on the crystal's structure and ground state.", "r²SCAN puts Cu's and Ag's filled d levels too high, so such a compound's gap is typically 0.6 to 1.1 eV too narrow, and can close."], "structure": {"origin_choice": 2, "cell": {"a": 4.091, "c": 9.074}, "sites": [["Ba", "2c", 0.25, 0.25, 0.3209], ["Cu", "2a", 0.75, 0.25, 0], ["S", "2c", 0.25, 0.25, 0.8568], ["F", "2b", 0.75, 0.25, 0.5]], "relaxed_in": "r²SCAN", "starting_structure": "a calculated one from the Materials Project"}, "values": {"electron_frohlich_coupling": 1.91, "electron_polaron_binding_meV": 65, "electron_polaron_mass_m_e": 0.73, "hole_frohlich_coupling": null, "hole_polaron_binding_meV": null, "hole_polaron_mass_m_e": null, "mean_longitudinal_polar_phonon_meV": 33}, "ground_state": {"method": "r²SCAN", "program": "dft", "energy_above_hull_meV_per_atom": 0, "magnetic_order": "none"}, "notes_on_the_results": {"notes": ["ε∞ is 5.07 and ε₀ is 13.4, and 1/ε∞ − 1/ε₀, as a mean over directions, is 0.124. The longitudinal polar modes that screen most lie between 23 and 44 meV.", "Electrons, at Γ: the conductivity mass is 0.49, and α uses ⟨√m⟩² = 0.54. Summed over the polar modes, α is 1.91, and with a mean phonon of 33 meV the length √(ħ/2mω) is 14.5 Å. The polaron is bound by 65.5 meV, and its mass is 0.73. With the band's anisotropy, the coupling is taken to add to the polaron's mass as α = 2.10 would in a round band. By direction and band, the masses run from about 0.36 to 1.6 or more, so one mass stands for them only roughly.", "Holes, at Γ: the conductivity mass is 1.6, and α uses ⟨√m⟩² = 2.1, over 2 bands. Summed over the polar modes, α is 3.86, and with a mean phonon of 34 meV the length √(ħ/2mω) is 7.4 Å. The polaron is bound by 138 meV, and its mass is 8.2. With the band's anisotropy, the coupling is taken to add to the polaron's mass as α = 5.54 would in a round band. The bands' mixing, which is left out, would make the polaron heavier. By direction and band, the masses run from about 0.44 to 360 or more, so one mass stands for them only roughly. The polaron's mass is unsure, since at so strong a coupling it rises steeply with any error in α, and the carrier may trap itself. None of these numbers for the holes counts as a value, since in some directions their band turns back short of the energy at which its mass is fitted, which can make the conductivity mass several times too light."]}, "run_times": {"this_property": ["r²SCAN DFPT Γ-point phonons, permittivity and Born charges with their ground state (8 atoms, 100 k-points, 400-point k-mesh for the field's response in a reduced basis): 1.8 min on 16 vCPUs (Intel Xeon).", "r²SCAN single point with band energies (8 atoms, 64 k-points, bands at 49 k-points): 11 s on 4 vCPUs (Intel Xeon).", "Together these used 29 vCPU-minutes."]}}